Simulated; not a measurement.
{"formula": "Cd3NpO6", "space_group": "R-3", "property": "magnetic ground state among collinear orders", "method": {"name": "r²SCAN", "program": "dft", "known_error": "On compounds of Ce, Yb and the actinides in our tests, it told rightly whether a magnet has a net moment or is an antiferromagnet in 29 of 41, and gave moments to 30 of 43 that have no magnetic order."}, "notes": ["The moments are spins alone, and a site's is that within a sphere whose radius is about 0.4 of its atom's shortest bond.", "A label such as Np1 counts that element's sites, in the structure's order.", "The values with spin–orbit coupling rest on a further run, with no atom moved and the spins started along c. All the others leave it out. A small change in an actinide's spin doesn't show that the coupling matters little.", "A partly filled 5f shell has several states in r²SCAN, and a calculation can end in one that is up to 0.1 eV per atom above the lowest, with another gap and another ranking of the magnetic orders.", "The moments on neptunium are the spins alone, without the orbital moment, which opposes the spin and is usually as large or larger. The real moments on neptunium, and their order, may be quite different, or they may vanish.", "r²SCAN puts the filled 5f levels of neptunium too high and the empty ones too low, so the real gap may be much wider than r²SCAN's, as it was by 1.5 to 2 eV in our tests of three dioxides.", "With spin–orbit coupling a gap in r²SCAN is usually too narrow, so it needn't be nearer the real one than the gap without."], "caution": "Some of these results are doubtful; see the notes after them.", "structure": {"cell": {"a": 9.446, "c": 11.147}, "sites": [["Cd", "18f", 0.0407, 0.2692, 0.2088], ["Np", "3a", 0, 0, 0], ["Np", "3b", 0, 0, 0.5], ["O", "18f", 0.0223, 0.1844, 0.8872], ["O", "18f", 0.0241, 0.1967, 0.4003]], "relaxed_in": "r²SCAN", "starting_structure": "a calculated one from the Alexandria database"}, "values": {"magnetic_order": "ferrimagnetic", "kind_of_order_is_decided_in_this_method": false, "net_moment_μB_per_formula_unit": 0.0, "site_moments_μB": {"Np1": 1.03, "Np2": -1.04, "O1": -0.04, "O2": 0.04}, "with_spin_orbit": {"sizes_of_spin_moments_μB": {"Np": 0.96}}, "without_it_on_the_same_k_points": {"sizes_of_spin_moments_μB": {"Np": 1.04}}, "list_of_orders": [{"order": "the ground state's order (spins opposed in all of the Np1–Np2 pairs at 5.57 Å, all at 5.76 Å and none of the Np2–Np2 pairs at 6.60 Å)", "energy_meV_per_magnetic_atom": -0.3}, {"order": "spins opposed in none of the Np1–Np2 pairs at 5.57 Å, 2/3 at 5.76 Å and 2/3 of the Np2–Np2 pairs at 6.60 Å", "energy_meV_per_magnetic_atom": -0.2}, {"order": "spins opposed in half of the Np1–Np2 pairs at 5.57 Å, half at 5.76 Å and none of the Np2–Np2 pairs at 6.60 Å", "energy_meV_per_magnetic_atom": -0.1}, {"order": "parallel spins", "energy_meV_per_magnetic_atom": 0}]}, "ground_state": {"method": "r²SCAN", "program": "dft", "energy_above_hull_meV_per_atom": 0}, "notes_on_the_results": {"notes": ["By their coarse meshes of k-points, the list's energies can be several meV off.", "The lowest orders that were compared lie within 1 meV per magnetic atom of each other, so in this method the crystal would order only below about 10 K, if at all, unless other pairs of spins couple more strongly.", "The magnetic order is undecided, since the lowest states are too close to rank with confidence. One of them has a net moment of 0.5 μB per formula unit, and the values are for another. Its opposed Np moments are equal, as in an antiferromagnet, and it counts as ferrimagnetic only because no symmetry relates their sites. Spins are opposed in all of the Np1–Np2 pairs at 5.57 Å and in all at 5.76 Å.", "This is the lowest state found from eight collinear starts. The list's distances and energies, per Np, are from rougher runs with fewer k-points, on the structure relaxed from parallel spins. With the full k-points, and relaxed only where that promised a gain, this state lies 0.3 meV per Np below parallel spins. Relaxing this order promised next to no gain, so its structure is the one to which the parallel start relaxed. The list leaves out further states, from −0.1 up."]}}